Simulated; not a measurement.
{"series": "Wurtzites with 4 Mg on cation sites and 4 Si on cation sites, in a cell of 48 formula units, stress-free", "what_changes": "the host", "about": "These values are gathered from the members' own records, and the series may have further members that aren't given here. A pair of members is compared in the methods that have both. The methods disagree on it if two put it in opposite orders, each by more than any stated margin, and it's otherwise too close to tell if one is within that margin. Signs are counted likewise. A percentage is null where the mean size is within the margin. Agreement between methods doesn't show that they're right.", "quantities": [{"quantity": "the rock salt phase's energy over the wurtzite phase's, in meV per formula unit", "methods_and_checks": ["DFT, from structures that the learned potential PET-MAD proposed. Each semilocal functional has its own relaxations, and any other method is a single point on those of r²SCAN+rVV10. Rock salt's cations are always quasi-random. The nearest checks against measurements follow, for r²SCAN+rVV10. The dopant's share past which rock salt is lower than wurtzite, against where it first appears in films: 33% off on 4 values (mark 25%). This missed our marks. It's 49% against 35 to 40% in AlScN, 37% against 58% in ZnMgO, and 19% against 30% in AlCrN."], "members": [{"member": "AlN", "r²SCAN+rVV10": 292.3, "r²SCAN": 334.1, "PBEsol": 199.1, "LDA": 182.4, "HSE06": 283.8}, {"member": "GaN", "r²SCAN+rVV10": 764.0, "r²SCAN": 817.1, "PBEsol": 717.4, "LDA": 730.0, "HSE06": 817.6}, {"member": "Al0.75Sc0.25N", "r²SCAN+rVV10": 195.3, "r²SCAN": 239.7, "PBEsol": 109.9, "LDA": 87.1, "HSE06": 201.3}, {"member": "Al0.67Sc0.33N", "r²SCAN+rVV10": 129.2, "r²SCAN": 174.3, "PBEsol": 54.2, "LDA": 29.4, "HSE06": 140.3}], "agreement": {"margin": 2.0, "all methods": {"on_each_member's_sign": {"agree": 4, "disagree": 0}, "on_each_pair's_order": {"agree": 6, "disagree": 0}}, "r²SCAN against r²SCAN+rVV10": {"on_each_member's_sign": {"agree": 4, "disagree": 0}, "on_each_pair's_order": {"agree": 6, "disagree": 0}, "mean_difference": 46.1, "mean_absolute_difference_as_percent_of_the_mean_size": 13.4, "mean_absolute_difference_in_changes_between_members_as_percent_of_their_mean_size": 1.7}, "PBEsol against r²SCAN+rVV10": {"on_each_member's_sign": {"agree": 4, "disagree": 0}, "on_each_pair's_order": {"agree": 6, "disagree": 0}, "mean_difference": -75.1, "mean_absolute_difference_as_percent_of_the_mean_size": 21.7, "mean_absolute_difference_in_changes_between_members_as_percent_of_their_mean_size": 7.5}, "LDA against r²SCAN+rVV10": {"on_each_member's_sign": {"agree": 4, "disagree": 0}, "on_each_pair's_order": {"agree": 6, "disagree": 0}, "mean_difference": -88.0, "mean_absolute_difference_as_percent_of_the_mean_size": 25.5, "mean_absolute_difference_in_changes_between_members_as_percent_of_their_mean_size": 11.8}, "HSE06 against r²SCAN+rVV10": {"on_each_member's_sign": {"agree": 4, "disagree": 0}, "on_each_pair's_order": {"agree": 6, "disagree": 0}, "mean_difference": 15.6, "mean_absolute_difference_as_percent_of_the_mean_size": 5.7, "mean_absolute_difference_in_changes_between_members_as_percent_of_their_mean_size": 9.6}}}, {"quantity": "the wurtzite phase's gap, in eV", "methods_and_checks": ["DFT, from structures that the learned potential PET-MAD proposed. Each semilocal functional has its own relaxations, and any other method is a single point on those of r²SCAN+rVV10. The gap counts a defect's level. The nearest checks against measurements follow. The HSE06 gap, against AlScN, AlBN, AlYN and ZnMgO films: 12% off on 13 values (mark 10%); the changes are 39% off; 7 of 8 go the right way. This missed our marks."], "members": [{"member": "AlN", "r²SCAN+rVV10": 4.18, "r²SCAN": 4.19, "PBEsol": 3.47, "LDA": 3.72, "HSE06": 4.96}, {"member": "GaN", "r²SCAN+rVV10": 2.25, "r²SCAN": 2.25, "PBEsol": 1.76, "LDA": 1.99, "HSE06": 3.15}, {"member": "Al0.75Sc0.25N", "r²SCAN+rVV10": 3.06, "r²SCAN": 3.07, "PBEsol": 2.66, "LDA": 2.64, "HSE06": 3.99}, {"member": "Al0.67Sc0.33N", "r²SCAN+rVV10": 2.95, "r²SCAN": 2.97, "PBEsol": 2.55, "LDA": 2.51, "HSE06": 3.86}], "agreement": {"margin": 0.03, "all methods": {"on_each_member's_sign": {"agree": 4, "disagree": 0}, "on_each_pair's_order": {"agree": 6, "disagree": 0}}, "r²SCAN against r²SCAN+rVV10": {"on_each_member's_sign": {"agree": 4, "disagree": 0}, "on_each_pair's_order": {"agree": 6, "disagree": 0}, "mean_difference": 0.01, "mean_absolute_difference_as_percent_of_the_mean_size": 0.3, "mean_absolute_difference_in_changes_between_members_as_percent_of_their_mean_size": 1.0}, "PBEsol against r²SCAN+rVV10": {"on_each_member's_sign": {"agree": 4, "disagree": 0}, "on_each_pair's_order": {"agree": 6, "disagree": 0}, "mean_difference": -0.5, "mean_absolute_difference_as_percent_of_the_mean_size": 16.1, "mean_absolute_difference_in_changes_between_members_as_percent_of_their_mean_size": 17.3}, "LDA against r²SCAN+rVV10": {"on_each_member's_sign": {"agree": 4, "disagree": 0}, "on_each_pair's_order": {"agree": 6, "disagree": 0}, "mean_difference": -0.395, "mean_absolute_difference_as_percent_of_the_mean_size": 12.7, "mean_absolute_difference_in_changes_between_members_as_percent_of_their_mean_size": 10.5}, "HSE06 against r²SCAN+rVV10": {"on_each_member's_sign": {"agree": 4, "disagree": 0}, "on_each_pair's_order": {"agree": 6, "disagree": 0}, "mean_difference": 0.88, "mean_absolute_difference_as_percent_of_the_mean_size": 28.3, "mean_absolute_difference_in_changes_between_members_as_percent_of_their_mean_size": 7.8}}}, {"quantity": "the barrier to uniform reversal by the layered hexagonal structure, in meV per formula unit", "methods_and_checks": ["DFT, from structures that the learned potential PET-MAD proposed. Each semilocal functional has its own relaxations, and any other method is a single point on those of r²SCAN+rVV10. A barrier is its top over the starting state, so it leaves out the larger climb from any lower structure on the way. Barriers have no measured values. The nearest checks against measurements follow, for r²SCAN+rVV10. The steepest slope of a uniform reversal's energy against its polarisation, in stress-free cells, against alloy films' coercive fields: 4.0 times as large on 9 values (mark 50%). This missed our marks. In clamped AlScN it's 6 times. Films switch by nuclei and moving walls. That slope's relative changes, against those of coercive fields: the changes are 39% off; 12 of 14 go the right way. This met our marks."], "members": [{"member": "AlN", "r²SCAN+rVV10": 220.4, "r²SCAN": 229.3, "PBEsol": 187.3, "LDA": 185.3, "HSE06": 217.8}, {"member": "GaN", "r²SCAN+rVV10": 440.6, "r²SCAN": 448.3, "PBEsol": 414.3, "LDA": 428.2, "HSE06": 443.5}, {"member": "Al0.75Sc0.25N", "r²SCAN+rVV10": 128.4, "r²SCAN": 137.8, "PBEsol": 94.9, "LDA": 88.3, "HSE06": 127.1}, {"member": "Al0.67Sc0.33N", "r²SCAN+rVV10": 92.4, "r²SCAN": 102.1, "PBEsol": 61.9, "LDA": 53.9, "HSE06": 91.7}], "agreement": {"margin": 2.0, "all methods": {"on_each_member's_sign": {"agree": 4, "disagree": 0}, "on_each_pair's_order": {"agree": 6, "disagree": 0}}, "r²SCAN against r²SCAN+rVV10": {"on_each_member's_sign": {"agree": 4, "disagree": 0}, "on_each_pair's_order": {"agree": 6, "disagree": 0}, "mean_difference": 8.92, "mean_absolute_difference_as_percent_of_the_mean_size": 4.0, "mean_absolute_difference_in_changes_between_members_as_percent_of_their_mean_size": 0.6}, "PBEsol against r²SCAN+rVV10": {"on_each_member's_sign": {"agree": 4, "disagree": 0}, "on_each_pair's_order": {"agree": 6, "disagree": 0}, "mean_difference": -30.9, "mean_absolute_difference_as_percent_of_the_mean_size": 14.0, "mean_absolute_difference_in_changes_between_members_as_percent_of_their_mean_size": 2.1}, "LDA against r²SCAN+rVV10": {"on_each_member's_sign": {"agree": 4, "disagree": 0}, "on_each_pair's_order": {"agree": 6, "disagree": 0}, "mean_difference": -31.5, "mean_absolute_difference_as_percent_of_the_mean_size": 14.3, "mean_absolute_difference_in_changes_between_members_as_percent_of_their_mean_size": 7.6}, "HSE06 against r²SCAN+rVV10": {"on_each_member's_sign": {"agree": 4, "disagree": 0}, "on_each_pair's_order": {"agree": 6, "disagree": 0}, "mean_difference": -0.425, "mean_absolute_difference_as_percent_of_the_mean_size": 0.9, "mean_absolute_difference_in_changes_between_members_as_percent_of_their_mean_size": 1.5}}}, {"quantity": "the barrier on the lowest free path found, in meV per formula unit", "methods_and_checks": ["DFT, from structures that the learned potential PET-MAD proposed. Each semilocal functional has its own relaxations, and any other method is a single point on those of r²SCAN+rVV10. A barrier is its top over the starting state, so it leaves out the larger climb from any lower structure on the way. On a free path the rows of atoms needn't reverse in step, so its barrier depends on the cell's size. The main method is r²SCAN+rVV10. The other methods have only the saddle that is highest in the main one. Barriers have no measured values. The nearest checks against measurements follow, for r²SCAN+rVV10. The steepest slope of a uniform reversal's energy against its polarisation, in stress-free cells, against alloy films' coercive fields: 4.0 times as large on 9 values (mark 50%). This missed our marks. In clamped AlScN it's 6 times. Films switch by nuclei and moving walls. That slope's relative changes, against those of coercive fields: the changes are 39% off; 12 of 14 go the right way. This met our marks."], "members": [{"member": "AlN", "r²SCAN+rVV10": 86.3, "r²SCAN": 82.8, "PBEsol": 84.3, "LDA": 87.4, "HSE06": 83.2}, {"member": "GaN", "r²SCAN+rVV10": 106.5, "r²SCAN": 101.0, "PBEsol": 100.1, "LDA": 106.7, "HSE06": 97.7}, {"member": "Al0.75Sc0.25N", "r²SCAN+rVV10": 68.2, "r²SCAN": 67.6, "PBEsol": 61.4, "LDA": 61.2, "HSE06": 65.8}, {"member": "Al0.67Sc0.33N", "r²SCAN+rVV10": 59.0, "r²SCAN": 55.9, "PBEsol": 57.2, "HSE06": 54.9}]}, {"quantity": "the polarisation that reverses by the layered hexagonal structure, in μC/cm²", "methods_and_checks": ["DFT, from structures that the learned potential PET-MAD proposed. Each semilocal functional has its own relaxations, and any other method is a single point on those of r²SCAN+rVV10. The nearest checks against measurements follow, for r²SCAN+rVV10. The polarisation, against the remanent one of AlScN, AlBN, AlYN, AlGdN, GaScN and ZnMgO films: 7% off on 15 values (mark 10%); the changes are 37% off; 6 of 6 go the right way. This met our marks."], "members": [{"member": "AlN", "r²SCAN+rVV10": 135.2, "r²SCAN": 135.0, "PBEsol": 134.0, "LDA": 136.2}, {"member": "GaN", "r²SCAN+rVV10": 134.9, "r²SCAN": 134.3, "PBEsol": 134.5, "LDA": 137.2}, {"member": "Al0.75Sc0.25N", "r²SCAN+rVV10": 114.9, "r²SCAN": 115.4, "PBEsol": 113.7, "LDA": 114.4}, {"member": "Al0.67Sc0.33N", "r²SCAN+rVV10": 110.1, "r²SCAN": 111.1, "PBEsol": 108.1, "LDA": 107.8}], "agreement": {"margin": 0.3, "all methods": {"on_each_member's_sign": {"agree": 4, "disagree": 0}, "on_each_pair's_order": {"agree": 5, "disagree": 1}}, "r²SCAN against r²SCAN+rVV10": {"on_each_member's_sign": {"agree": 4, "disagree": 0}, "on_each_pair's_order": {"agree": 5, "disagree": 0, "too_close_to_tell": 1}, "mean_difference": 0.175, "mean_absolute_difference_as_percent_of_the_mean_size": 0.5, "mean_absolute_difference_in_changes_between_members_as_percent_of_their_mean_size": 5.8}, "PBEsol against r²SCAN+rVV10": {"on_each_member's_sign": {"agree": 4, "disagree": 0}, "on_each_pair's_order": {"agree": 5, "disagree": 0, "too_close_to_tell": 1}, "mean_difference": -1.2, "mean_absolute_difference_as_percent_of_the_mean_size": 1.0, "mean_absolute_difference_in_changes_between_members_as_percent_of_their_mean_size": 5.0}, "LDA against r²SCAN+rVV10": {"on_each_member's_sign": {"agree": 4, "disagree": 0}, "on_each_pair's_order": {"agree": 5, "disagree": 0, "too_close_to_tell": 1}, "mean_difference": 0.125, "mean_absolute_difference_as_percent_of_the_mean_size": 1.2, "mean_absolute_difference_in_changes_between_members_as_percent_of_their_mean_size": 16.1}}}]}